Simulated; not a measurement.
{"formula": "PbS", "space_group": "Fm-3m", "property": "relaxed structure and ground state", "method": {"name": "PBE+D3", "program": "dft", "in_general": "The crystal is relaxed with density functional theory in a plane-wave PAW code, using PBE+D3, with spin. That is PBE, a GGA functional, with the D3(BJ) correction for dispersion forces. DFT starts from a learned potential's guess (PET-MAD or PET-OMat) where that lies near the starting structure, and from the starting structure too where the guess goes far. A few collinear magnetic orders are tried wherever a moment survives, and the relaxation keeps the starting symmetry unless such an order lowers it. All this is at 0 K, for perfectly ordered crystals, without zero-point energy, spin–orbit coupling or a Hubbard U.", "caveats": ["Spin–orbit coupling, which is left out, may narrow or close this gap. In our tests on 186 insulators with lead, pooled over methods from PBE and r²SCAN to hybrids and G₀W₀, it took 0.3 eV off the gap in the median, and up to 1.4."]}, "structure": {"cell": {"a": 5.933}, "sites": [["Pb", "4a", 0, 0, 0], ["S", "4b", 0.5, 0.5, 0.5]], "relaxed_in": "PBE+D3", "starting_structure": "a measured one from the Crystallography Open Database", "before_relaxation": {"space_group": "Fm-3m", "cell": {"a": 5.93}, "sites": [["Pb", "4a", 0, 0, 0], ["S", "4b", 0.5, 0.5, 0.5]]}}, "values": {"volume_Å3_per_atom": 26.11, "density_g_per_cm3": 7.61, "formation_energy_eV_per_atom": -0.592, "band_gap_eV": 0.36, "least_direct_gap_eV": 0.36, "magnetic_order": "none"}, "measured": ["Measured at 250 K: a = 5.930 Å (Noda et al., Acta Crystallographica C, 1987; COD 9013402). The relaxed volume is 0.1% larger."], "notes_on_the_results": {"notes": ["Relaxed PbS: space group Fm-3m, 2 atoms in the primitive cell, 26.11 Å³ per atom, 7.61 g/cm³", "Neighbours: Pb has 6 S at 2.97 Å [PbS₆ octahedron]. S has 6 Pb at 2.97 Å.", "Formation energy: −0.592 eV per atom, from fcc Pb (space group Fm-3m) and orthorhombic S₈ (space group Fddd).", "Magnetism: no moments survive from a start with parallel spins.", "Band gap (PBE+D3): 0.36 eV, direct, at L. Spin–orbit coupling, which is left out, may narrow or close this gap. In our tests on 186 insulators with lead, pooled over methods from PBE and r²SCAN to hybrids and G₀W₀, it took 0.3 eV off the gap in the median, and up to 1.4."]}, "run_times": {"this_calculation": ["PBE+D3 single point (2 atoms, 6×6×6 k-mesh, spin-polarised): 4 s on 4 vCPUs (Intel Xeon).", "PBE+D3 relaxation, 2 runs (2 atoms): 3 s (7×7×7 k-mesh, 5 steps) and 9 s (9×9×9 k-mesh, 4 steps) on 4 vCPUs (Intel Xeon).", "PBE+D3 single point with band energies, 3 runs (2 atoms, 432 k-points): from 1 s (bands at 97 k-points) to 3 s (bands at 12 k-points) on 4 vCPUs, summing to 6 s.", "s-dftd3, D3 dispersion energies at several volumes (2 atoms): 1 s on 4 vCPUs (AMD EPYC).", "Together these used 92 vCPU-seconds."]}}